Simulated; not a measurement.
{"material": "amorphous SiO₂/largely crystalline HfO₂ with an oxide layer of 75% Mg and 25% Sr", "family": "dipole layers between amorphous silica and largely crystalline hafnia", "design": {"dopant": "Sr", "codopant": "Mg", "share": 75}, "added_cations_1e14_per_cm2": {"Mg": 5.44, "Sr": 1.81}, "method": "Learned potentials made this structure. NEP89 quenched the two films, and PET-MAD relaxed them, and then, with every mass set to 25 u, melted the middle of the stack at 5000 K, held it at 3200 K for 4.5 ps, cooled it to 1400 K in 9 ps and then to 100 K, and relaxed it. r²SCAN at 500 eV (PAW, Γ point, dipole correction) then relaxed it for up to 12 steps, towards 0.12 eV/Å. Atoms tagged 0 stayed where the potentials put them, and those tagged 2 moved as one body. The undoped stacks' and crystalline oxides' values were calculated beforehand in the DFT code, with the same PAW files. A threshold shift is the vacuum step of a blank, which is the same stack with a layer of HfO₂, less this stack's.", "check_against_measurements": "This method missed its check: for six elements, differences between mean shifts were 0.32 V off, where 0.25 was allowed and predicting no change gives 0.44. That supports a large change's direction, and not its size. The other quantities are unchecked. Measured with Sr alone, in other stacks: the most negative of five caps of unknown dose (Kirsch et al., Applied Physics Letters, 2008), whose shifts were 0.25 to 0.6 V in size (Sivasubramani et al., VLSI Symposium 2007).", "limits": "There is no silicon channel, gate metal or fixed charge, and the layer was put at the interface by hand. The potentials have no explicit long-range electrostatics. PET-MAD's energies favour large dipoles more than r²SCAN's do, so it probably exaggerates differences between layers. The slab's free faces can set its gap. The melt's height is fixed by an assumed volume for each oxide, which the added thickness mostly repeats.", "note": "This is one small glass. Its step scatters from glass to glass by 0.6 to 1.2 V, depending on the layer, so only the mean of many is a prediction. A state's shares are as the DFT code divides it among the atoms, and another division would give other shares.", "zero_of_the_shifts": "The blank only adds HfO₂ to HfO₂, which should shift nothing, yet its vacuum step lies 0.26 ± 0.05 V from that of the stack with no layer, for an unknown cause. So the zero of these shifts is unsure by about that much, and those from the blank were mostly more negative than the measured ones.", "threshold_shift_of_all_cells_V": {"mean": -0.595, "standard_error": 0.08, "cells": 128, "mean_from_the_stack_with_no_layer": -0.33}, "r2SCAN": {"vacuum_step_hafnia_less_silica_eV": -1.289, "slab_gap_eV": 3.871, "highest_filled_state_shares": {"Si": 0.04, "O": 0.95, "Hf": 0.0, "Mg": 0.02, "Sr": 0.0}, "lowest_empty_state_shares": {"Si": 0.0, "O": 0.46, "Hf": 0.5, "Mg": 0.04, "Sr": 0.0}, "threshold_shift_V": -0.115, "largest_force_left_eV_per_angstrom": 0.105, "dopants": {"Mg": {"effective_coordination_number": 4.49, "oxygen_bond_angstrom": 2.026, "share_of_its_oxygens_on_Si": 0.3, "share_of_its_oxygens_on_Hf": 0.78}, "Sr": {"effective_coordination_number": 5.9, "oxygen_bond_angstrom": 2.636, "share_of_its_oxygens_on_Si": 0.64, "share_of_its_oxygens_on_Hf": 0.73}}, "Si_O_Si_bridges": 40, "oxygens_on_one_Si": 16, "O_O_bonds": 0}, "structure_from_the_learned_potentials": {"cell_angstrom": [10.5, 10.5, 28.0], "elements": "Si O Si O O Si Si O Si O O O O Si O Si O O O O Si O Si O O Si Si Si O O O O Si O O Si O O O Si O O O Si O Si O O O O O O O Si Si O O O O O O O Si Si Si O Si O O Si O O O Hf O O O Hf Hf O Hf O O O O O O O O O O Hf O O O Hf O O O Hf O O O O O Hf O O O Hf O Hf O Hf Hf O Hf O O O O O Hf Hf O Hf Hf O O O Hf O Hf Hf O O Hf O O O Hf O Hf Hf Mg O Mg Sr O O Mg Sr O Mg O O Mg O O Mg", "tags": "0000110001101111111110100001111010101101010011010100110011100000000011001221112122121221222111111121221122212212212212111222111122122112212221111111111111111111", "positions_angstrom": [[4.75, 7.036, 8.48], [2.42, 5.132, 5.734], [0.911, 1.338, 5.999], [9.968, 1.146, 5.23], [7.924, 1.91, 11.725], [7.244, 5.591, 9.131], [4.015, 5.354, 6.112], [6.361, 6.863, 8.69], [9.177, 10.267, 5.663], [10.066, 7.742, 9.426], [7.932, 9.822, 10.903], [8.077, 5.046, 7.833], [2.995, 4.104, 12.813], [8.188, 0.818, 10.495], [6.25, 4.396, 9.62], [2.123, 8.746, 11.342], [3.594, 4.156, 9.714], [8.3, 7.83, 12.515], [4.522, 0.925, 9.296], [1.881, 8.74, 9.73], [2.096, 4.749, 9.223], [4.184, 5.686, 7.721], [4.419, 7.038, 11.454], [8.884, 2.545, 7.945], [4.571, 6.675, 5.324], [6.017, 2.934, 6.087], [1.333, 4.062, 6.328], [6.4, 2.004, 12.337], [2.969, 7.478, 12.044], [7.234, 5.484, 13.045], [5.86, 7.657, 11.989], [9.097, 10.41, 7.303], [1.62, 3.603, 12.011], [2.568, 8.235, 5.343], [5.265, 2.909, 11.475], [8.727, 3.839, 6.972], [10.311, 8.444, 14.697], [7.095, 1.317, 9.453], [7.56, 3.459, 5.882], [7.334, 6.674, 12.003], [10.188, 4.301, 6.334], [5.583, 0.6, 12.144], [1.618, 2.688, 5.493], [0.97, 7.788, 8.696], [1.78, 6.304, 8.811], [0.155, 9.639, 13.631], [4.386, 8.223, 7.42], [2.166, 2.155, 11.444], [6.209, 0.022, 7.339], [9.656, 0.904, 9.788], [0.701, 8.116, 7.161], [10.209, 9.089, 5.143], [1.29, 4.457, 10.615], [3.664, 3.823, 14.278], [6.171, 10.5, 5.709], [0.667, 1.459, 7.599], [7.872, 6.14, 10.545], [4.818, 5.49, 11.575], [4.194, 7.413, 9.909], [5.818, 1.536, 5.248], [7.659, 10.104, 5.133], [1.819, 3.884, 7.849], [4.148, 8.184, 5.797], [5.887, 1.155, 8.449], [1.2, 8.951, 5.857], [4.926, 4.071, 5.694], [9.696, 1.158, 8.189], [5.078, 9.391, 5.208], [0.391, 3.731, 13.029], [4.952, 4.259, 10.553], [1.77, 10.483, 5.869], [5.759, 2.565, 7.658], [9.631, 0.396, 18.794], [4.347, 2.394, 22.443], [0.346, 9.398, 20.854], [3.894, 2.18, 14.56], [4.005, 10.455, 16.094], [3.432, 9.686, 17.856], [7.013, 7.644, 21.34], [9.137, 10.209, 13.374], [4.349, 5.893, 22.442], [3.204, 0.645, 22.864], [7.417, 9.396, 17.189], [5.646, 7.643, 22.812], [1.616, 7.744, 19.252], [0.349, 5.896, 20.854], [5.597, 9.397, 20.856], [6.622, 4.085, 19.161], [0.394, 4.144, 22.809], [8.123, 2.394, 21.051], [8.125, 5.895, 21.049], [2.371, 4.135, 17.273], [1.244, 5.769, 17.036], [7.937, 7.19, 15.462], [1.549, 2.303, 17.066], [5.409, 6.084, 18.707], [6.802, 0.783, 19.225], [6.26, 1.914, 16.883], [8.453, 4.145, 22.862], [0.231, 6.167, 18.692], [5.594, 2.396, 20.856], [3.205, 7.645, 22.864], [2.528, 4.3, 15.325], [9.094, 2.66, 17.884], [0.344, 2.393, 20.851], [9.598, 2.393, 22.439], [3.202, 4.145, 22.867], [6.542, 9.931, 14.439], [5.644, 4.144, 22.812], [9.601, 9.394, 22.442], [8.944, 0.533, 15.85], [9.598, 5.893, 22.439], [0.397, 0.646, 22.811], [6.841, 5.45, 15.014], [1.762, 4.145, 21.338], [2.875, 9.396, 21.052], [8.317, 9.211, 15.164], [5.597, 5.894, 20.855], [1.628, 0.608, 19.282], [6.866, 7.434, 19.223], [6.379, 5.764, 17.068], [8.455, 0.646, 22.867], [4.349, 9.395, 22.441], [7.012, 0.645, 21.341], [1.232, 4.099, 19.102], [0.447, 9.37, 18.702], [8.108, 0.858, 17.596], [4.152, 4.143, 18.243], [2.872, 2.396, 21.053], [2.876, 5.894, 21.052], [5.38, 2.383, 18.774], [5.645, 0.646, 22.813], [1.761, 0.644, 21.337], [5.493, 1.038, 15.192], [9.012, 5.588, 18.119], [8.124, 9.395, 21.058], [1.764, 7.645, 21.338], [1.612, 9.742, 17.082], [8.455, 7.642, 22.866], [0.396, 7.646, 22.81], [7.011, 4.145, 21.338], [9.79, 7.946, 18.047], [3.807, 1.145, 11.105], [0.344, 2.16, 18.735], [9.396, 8.503, 11.002], [4.516, 8.016, 18.241], [8.006, 7.263, 17.55], [9.317, 2.196, 14.032], [3.102, 9.96, 11.667], [5.018, 4.637, 14.615], [7.926, 4.18, 17.541], [10.395, 5.936, 14.88], [4.257, 0.742, 18.696], [2.116, 0.783, 15.674], [6.6, 2.287, 13.89], [1.103, 0.32, 14.123], [6.197, 9.28, 18.858], [0.674, 8.916, 12.148], [8.274, 4.267, 15.507], [6.846, 9.445, 12.484]]}, "structure_after_r2SCAN": {"cell_angstrom": [10.5, 10.5, 28.0], "elements": "Si O Si O O Si Si O Si O O O O Si O Si O O O O Si O Si O O Si Si Si O O O O Si O O Si O O O Si O O O Si O Si O O O O O O O Si Si O O O O O O O Si Si Si O Si O O Si O O O Hf O O O Hf Hf O Hf O O O O O O O O O O Hf O O O Hf O O O Hf O O O O O Hf O O O Hf O Hf O Hf Hf O Hf O O O O O Hf Hf O Hf Hf O O O Hf O Hf Hf O O Hf O O O Hf O Hf Hf Mg O Mg Sr O O Mg Sr O Mg O O Mg O O Mg", "tags": "0000110001101111111110100001111010101101010011010100110011100000000011001221112122121221222111111121221122212212212212111222111122122112212221111111111111111111", "positions_angstrom": [[4.75, 7.036, 8.48], [2.42, 5.132, 5.734], [0.911, 1.338, 5.999], [9.968, 1.146, 5.23], [7.965, 1.737, 11.706], [7.26, 5.603, 9.127], [4.015, 5.354, 6.112], [6.361, 6.863, 8.69], [9.177, 10.267, 5.663], [10.086, 7.762, 9.453], [7.865, 9.668, 10.774], [8.077, 5.046, 7.833], [3.031, 3.738, 12.663], [8.182, 0.681, 10.447], [6.272, 4.419, 9.654], [2.196, 8.66, 11.26], [3.612, 4.087, 9.682], [8.205, 7.712, 12.626], [4.526, 0.912, 9.303], [1.962, 8.719, 9.65], [2.108, 4.725, 9.22], [4.184, 5.686, 7.721], [4.396, 6.902, 11.451], [8.884, 2.545, 7.945], [4.571, 6.675, 5.324], [6.017, 2.934, 6.087], [1.333, 4.062, 6.328], [6.443, 1.882, 12.299], [2.969, 7.383, 12.028], [7.222, 5.22, 12.868], [5.849, 7.492, 11.956], [9.097, 10.41, 7.303], [1.588, 3.395, 11.901], [2.568, 8.235, 5.343], [5.333, 2.814, 11.429], [8.727, 3.839, 6.972], [10.358, 8.11, 14.487], [7.106, 1.283, 9.442], [7.56, 3.459, 5.882], [7.315, 6.535, 11.999], [10.188, 4.301, 6.334], [5.596, 0.498, 12.099], [1.618, 2.688, 5.493], [0.97, 7.788, 8.696], [1.763, 6.28, 8.832], [0.22, 9.371, 13.506], [4.386, 8.223, 7.42], [2.01, 1.951, 11.238], [6.209, 0.022, 7.339], [9.654, 0.83, 9.772], [0.701, 8.116, 7.161], [10.209, 9.089, 5.143], [1.299, 4.386, 10.596], [3.722, 3.412, 14.109], [6.171, 10.5, 5.709], [0.667, 1.459, 7.599], [7.926, 6.181, 10.518], [4.732, 5.356, 11.607], [4.188, 7.328, 9.919], [5.818, 1.536, 5.248], [7.659, 10.104, 5.133], [1.819, 3.884, 7.849], [4.148, 8.184, 5.797], [5.887, 1.155, 8.449], [1.2, 8.951, 5.857], [4.926, 4.071, 5.694], [9.696, 1.158, 8.189], [5.078, 9.391, 5.208], [0.403, 3.531, 12.963], [4.96, 4.177, 10.545], [1.77, 10.483, 5.869], [5.759, 2.565, 7.658], [9.764, -0.224, 18.544], [4.466, 1.78, 22.254], [0.466, 8.784, 20.666], [4.0, 1.772, 14.24], [4.101, 10.064, 15.943], [3.564, 9.177, 17.682], [7.132, 7.03, 21.151], [9.25, 9.94, 13.108], [4.469, 5.279, 22.253], [3.323, 0.031, 22.676], [7.529, 8.794, 16.96], [5.765, 7.029, 22.624], [1.722, 7.12, 19.076], [0.468, 5.282, 20.666], [5.717, 8.783, 20.667], [6.756, 3.518, 18.975], [0.513, 3.53, 22.62], [8.242, 1.78, 20.862], [8.245, 5.281, 20.86], [2.47, 3.564, 17.14], [1.35, 5.192, 16.897], [8.038, 6.656, 15.256], [1.655, 1.732, 16.909], [5.542, 5.504, 18.523], [6.933, 0.166, 19.029], [6.384, 1.406, 16.71], [8.573, 3.531, 22.674], [0.317, 5.567, 18.53], [5.714, 1.782, 20.667], [3.325, 7.032, 22.675], [2.59, 3.763, 15.192], [9.216, 2.055, 17.67], [0.463, 1.78, 20.663], [9.718, 1.78, 22.25], [3.322, 3.531, 22.678], [6.568, 9.587, 14.248], [5.764, 3.53, 22.623], [9.721, 8.78, 22.254], [8.979, -0.025, 15.604], [9.717, 5.28, 22.251], [0.516, 0.032, 22.623], [6.944, 4.918, 14.843], [1.881, 3.531, 21.15], [2.995, 8.782, 20.864], [8.332, 8.68, 14.842], [5.717, 5.28, 20.666], [1.766, -0.017, 19.075], [6.995, 6.836, 19.029], [6.483, 5.196, 16.865], [8.575, 0.033, 22.678], [4.468, 8.781, 22.252], [7.131, 0.031, 21.152], [1.334, 3.496, 18.935], [0.583, 8.747, 18.502], [8.214, 0.246, 17.378], [4.268, 3.586, 18.076], [2.992, 1.782, 20.865], [2.995, 5.28, 20.864], [5.514, 1.826, 18.595], [5.765, 0.032, 22.625], [1.881, 0.03, 21.148], [5.554, 0.66, 14.992], [9.111, 5.012, 17.909], [8.243, 8.781, 20.87], [1.883, 7.031, 21.149], [1.754, 9.12, 16.883], [8.574, 7.028, 22.677], [0.515, 7.032, 22.622], [7.13, 3.531, 21.149], [9.909, 7.35, 17.847], [3.779, 1.101, 11.098], [0.442, 1.544, 18.552], [9.374, 8.426, 11.065], [4.65, 7.502, 18.043], [8.122, 6.712, 17.328], [9.444, 1.82, 13.964], [3.19, 9.856, 11.618], [5.047, 4.262, 14.441], [8.053, 3.586, 17.338], [10.508, 5.462, 14.764], [4.364, 0.228, 18.547], [2.185, 0.246, 15.6], [6.687, 2.083, 13.863], [1.158, 0.034, 14.04], [6.325, 8.679, 18.658], [0.748, 8.739, 12.025], [8.441, 3.794, 15.302], [6.715, 9.305, 12.301]]}, "run_times": ["melt and quench of 2 cells with the learned potential PET-MAD, 64 runs (160 atoms): 2,382 to 5,599 s each on 4 vCPUs (AMD EPYC, Intel Xeon).", "r²SCAN relaxation, 128 runs (160 atoms): 110 to 929 s each on 16 vCPUs (AMD EPYC, Intel Xeon).", "HSE06 single point, 4 runs (160 atoms): 426 to 671 s each on 16 vCPUs (AMD EPYC)."]}